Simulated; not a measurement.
{"formula": "Na4ThW4O16", "space_group": "I4_1/a", "property": "relaxed structure and formation energy", "method": {"name": "r²SCAN", "program": "our DFT code", "known_error": "On oxides and halides in our tests, it missed measured formation enthalpies by 0.07 eV per atom and volumes by 1% on average. Its competing phases and elements may have used any of our builds. Put on one zero, their energies agreed within 0.13 meV per atom in nine of ten, but about one magnetic run in fifty ended in another state."}, "notes": ["A learned potential took the relaxation's first steps, and DFT finished it. No distortion of lower symmetry was looked for, except any that an order of spins or orbitals brings, so the crystal may be unstable against one.", "The values with spin–orbit coupling rest on a further run, with no atom moved. All the others leave it out. In our tests on ThN and ThTe, the coupling raised the formation energy by 0.01 eV per atom in our DFT code, but by 0.06 and 0.03 in VASP.", "The hull is built from a list of measured and predicted phases of these elements, in the same method. Most of those were relaxed by a learned potential and then loosely by DFT, which in a few left the potential's cell as it was.", "In our tests the cohesive energies of 22 transition metals missed by 0.4 eV per atom on average, and a compound carries its elements' errors in proportion.", "In our tests the cohesive energies of Th to Cm missed by up to 1 eV per atom.", "A label such as O1 counts that element's sites, in the structure's order.", "The formation energy is relative to bcc Na, fcc Th, bcc W and O₂ molecules.", "Our list of phases has no other structure of this formula, so none was compared.", "Thorium has no stable isotope, so this crystal is radioactive.", "In a wide-gap oxide of Ti, V, Nb, Ta, Mo or W, the gap in r²SCAN is typically 0 to 15% below the measured edge of absorption, by our tests."], "values": {"formation_energy_eV_per_atom": -2.575, "energy_above_hull_meV_per_atom": 0, "cohesive_energy_eV_per_atom": 6.08, "band_gap_eV": 5.11, "gap_is_direct": false, "least_direct_gap_eV": 5.12, "density_g_per_cm3": 5.62, "volume_Å3_per_atom": 15.55, "magnetic_order": "none", "formation_energy_with_spin_orbit_eV_per_atom": -2.567, "band_gap_with_spin_orbit_eV": 5.05, "least_direct_gap_with_spin_orbit_eV": 5.05, "dimensions_of_bonding": 3, "is_polar": false, "nearest_neighbours_Å": {"W–O": 1.75, "Na–O": 2.33, "Th–O": 2.41}, "neighbours": {"Na": "6 O at 2.33 to 2.49 Å", "Th": "8 O (4 at 2.41 and 4 at 2.42 Å) [ThO₈ triangular dodecahedron]", "W": "4 O at 1.75 to 1.83 Å [WO₄ tetrahedron]", "O1 and O4": "1 W at 1.75 to 1.76 Å and 2 Na at 2.33 to 2.48 Å", "O2 and O3": "1 W at 1.81 to 1.83 Å, 1 Th at 2.41 to 2.42 Å and 1 Na at 2.45 to 2.49 Å"}, "shortest_distances_of_other_pairs_Å": {"Na–W": 3.52, "Na–Na": 3.66, "Th–W": 3.8, "Na–Th": 3.86}, "lowest_mixture_of_other_formulas": [{"formula": "Na2W2O7", "space_group": "Cmce", "share_of_atoms": 0.88, "formation_energy_eV_per_atom": -2.338, "structure_is_from": "the Materials Project"}, {"formula": "ThO2", "space_group": "Fm-3m", "share_of_atoms": 0.12, "formation_energy_eV_per_atom": -4.194, "structure_is_from": "the Materials Project"}], "energy_above_that_mixture_meV_per_atom": -14}, "measured": ["Measured at 100 K: a = 11.437 Å and c = 11.833 Å (Jin and Soderholm, Journal of Solid State Chemistry, 2010; COD 1563327). The relaxed volume is 0.5% larger. In the measured cell, the relaxed fractional coordinates put every atom within 0.06 Å of its measured place.", "Measured: volume 15.48 Å³/atom (100 K, diffraction)."], "structure": {"origin_choice": 2, "cell": {"a": 11.504, "c": 11.752}, "sites": [["Na", "16f", 0.1199, 0.0317, 0.3447], ["Th", "4a", 0, 0.25, 0.125], ["W", "16f", 0.0913, 0.0677, 0.8675], ["O", "16f", 0.0402, 0.4099, 0.7964], ["O", "16f", 0.0604, 0.3634, 0.2875], ["O", "16f", 0.0867, 0.4281, 0.0585], ["O", "16f", 0.1815, 0.4556, 0.4816]], "relaxed_in": "r²SCAN", "before_relaxation": {"source": "a measured one from the Crystallography Open Database", "space_group": "I4_1/a", "origin_choice": 2, "cell": {"a": 11.437, "c": 11.833}, "sites": [["Na", "16f", 0.1181, 0.0295, 0.3451], ["Th", "4a", 0, 0.25, 0.125], ["W", "16f", 0.0917, 0.0688, 0.8687], ["O", "16f", 0.0411, 0.4073, 0.7985], ["O", "16f", 0.0594, 0.365, 0.2859], ["O", "16f", 0.0879, 0.4278, 0.0582], ["O", "16f", 0.1787, 0.4569, 0.4781]]}}, "notes_on_the_results": {"notes": ["Through its 6 O, Na shares edges with 2 Na and 1 Th, and corners with 6 W. Through its 8 O, Th shares edges with 4 Na, and corners with 8 W. Through its 4 O, W shares corners with 6 Na and 2 Th.", "The relaxed crystal is itself among the listed phases, one from the Materials Project, and the Materials Project or the COD lists a sample in its space group.", "No moments survive from a start with parallel spins.", "The band gap is indirect, from a point near k = (0.3, 0.41, 0) to Γ. At their nearest, the two edges' k-points lie 0.28 Å⁻¹ apart. The least direct gap lies at Γ. Here k is in the reciprocal axes of the conventional cell."]}, "run_times": {"relaxation_and_ground_state": ["The learned potential PET-MAD, first guess at the structure, which DFT may not use (50 atoms): 13 s on 4 vCPUs (Intel Xeon).", "Our DFT code, r²SCAN single point, 2 runs (50 atoms): 11 s (16 k-points, spin-polarised) and 12 s (4×4×4 k-mesh) on 16 vCPUs (AMD EPYC).", "Our DFT code, r²SCAN single point (50 atoms, 2×2×2 k-mesh): 17 s on 4 vCPUs (Intel Xeon).", "Our DFT code, r²SCAN relaxation (50 atoms, 16 k-points, 5 steps): 16 s on 16 vCPUs (AMD EPYC).", "Our DFT code, r²SCAN single point with band energies, 3 runs (50 atoms, 16 k-points): from 11 s (bands at 13 k-points) to 17 s (bands at 15 k-points) on 16 vCPUs (AMD EPYC), summing to 43 s.", "Our DFT code, r²SCAN+SOC single point with band energies (50 atoms, 2×2×2 k-mesh, bands at 10 k-points): 58 s on 16 vCPUs (AMD EPYC).", "Together these used 39 vCPU-minutes."]}}